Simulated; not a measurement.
{"formula": "TlPt2Se3", "space_group": "P-3m1", "property": "point defect", "of": {"defect": "As on Se's site"}, "method": {"name": "r²SCAN supercell at one k-point, searched from several starting structures in PBEsol, corrected for its size, and set against HSE06's band edges", "program": "VASP 6.6.1, with our DFT code for the band edges and the permittivity, and pydefect 0.10.1 for the correction", "known_error": "Twenty-four acceptors' levels were 0.26 eV from measured ones on average, and mostly too deep; formation energies were 0.5 eV off for Schottky and Frenkel pairs, nearly all in halides, and a like calculation of neutral oxygen vacancies was 0.8 eV off."}, "notes": ["Charges from +1 to −1 were calculated, in a supercell of 48 atoms whose images lie 9.6 Å apart. There, at one mean-value k-point, away from Γ, VASP relaxed eight defect structures with PBEsol, and then, with r²SCAN, the best at each charge that the defect held. A relaxation stops, often at its first step in the second functional, once it is predicted to gain under 4 meV more in the first or 8 meV in the second, and that gain is counted. One that runs out of steps may have up to 50 meV left. The size correction (after Kumagai and Oba) uses a static permittivity of 18 to 20 by axis.", "This method has missed carriers that trap themselves on low-spin Co in its oxides, so it may miss one on Pt here, and a level near a band edge may in truth be deeper."], "caution": "The crystal's structure or ground state is in some doubt; see the notes after the results.", "values": {"host_band_gap_eV": 0.99, "stable_charges": [1, 0, -1], "transition_levels": [{"charges": "+1/0", "above_valence_band_eV": 0.0, "below_conduction_band_eV": 0.99}, {"charges": "0/-1", "above_valence_band_eV": 0.23, "below_conduction_band_eV": 0.76}], "formation_energy_with_fermi_level_at_valence_band_top_eV": {"+1": 0.81, "0": 0.81, "-1": 1.04}, "formation_energy_with_fermi_level_in_mid_gap_eV": 0.55, "growth_for_these_energies": {"favours_the_defect": "most", "chemical_potentials_from_elements_at_0_K_eV": {"As": -0.82, "Se": -0.87}, "in_equilibrium_with": ["solid Tl₂Se (structure by analogy)", "solid PtAs₂ from the Materials Project", "solid Pt₃TlAs from our own calculations"]}, "unpaired_electrons": {"+1": 0, "0": 1, "-1": 0}, "capture_of_a_carrier": {"charge_before": 0, "captures": "electron", "zero_phonon_line_eV": 0.76, "relaxation_energy_eV": 0.1, "mean_phonon_energy_meV": 20, "huang_rhys_factor": 5.1, "classical_barrier_to_nonradiative_capture_eV": 1.1, "emission_peak_if_radiative_eV": 0.66, "emission_width_at_300_K_eV": 0.17}}, "structure": {"cell": {"a": 7.465, "c": 6.019}, "sites": [["Tl", "2d", "1/3", "2/3", 0.3448], ["Pt", "1a", 0, 0, 0], ["Pt", "3e", 0.5, 0, 0], ["Se", "6i", 0.1695, 0.8305, 0.7916]], "relaxed_in": "r²SCAN", "starting_structure": "a calculated one from the Materials Project"}, "ground_state": {"method": "r²SCAN", "program": "our DFT code", "energy_above_hull_meV_per_atom": 0, "magnetic_order": "none"}, "notes_on_the_results": {"notes": ["Aligned by the mean electrostatic potential, HSE06's valence-band top lies 0.12 eV below r²SCAN's, and its conduction-band bottom 0.18 eV above r²SCAN's, whose gap is 0.69 eV with the supercell's settings. These values leave out spin–orbit coupling, which narrows the ground state's gap by 0.03 eV. Unless it is said below, a deep level stays put while those edges move, so its depth changes by that edge's shift.", "At a charge of −1, it has 3 Pt at 2.47 to 2.53 Å, where Se had 3 Pt at 2.48 to 2.53 Å. At a charge of 0, with one unpaired electron and 37% of the atoms' spin on one As and two Pt, it has 3 Pt at 2.43 to 2.50 Å, where Se had 3 Pt at 2.48 to 2.53 Å. At a charge of +1, it has 3 Pt at 2.38 to 2.47 Å, where Se had 3 Pt at 2.48 to 2.53 Å.", "At a charge of 0 the defect can capture an electron from the conduction-band bottom, which frees 0.76 eV. The atoms then move, by 2.4 amu^½ Å in mass-weighted distance, and give 0.10 eV to phonons, so the emission peaks at 0.66 eV. By the forces that set off that motion, the phonons' mean energy is 20 meV, and so the Huang–Rhys factor is 5.1. That makes the band 0.10 eV wide at half its height in the cold, and 0.17 eV at 300 K. The two states' parabolas cross 1.1 eV up, which is the classical barrier to capture without light. Any error in HSE06's gap passes into these energies. Stiff modes rule the phonons' mean energy, so the Huang–Rhys factor is a lower bound. In our tests in GaN, this method's emission peaks were 0.15 to 0.9 eV too low.", "The level (+1/0) lies inside r²SCAN's own valence band, and would leave the gap if it moved with that edge to HSE06's. The level (+1/0) lies so near the valence-band top that the charge +1 may not be stable. The charge 0 is stable by only 0.11 eV, which is within this method's error, so it may not be stable at all. Only the nearest neighbours are listed, so longer bonds may be left out.", "The remaining notes are on the crystal's structure and ground state.", "Without spin–orbit coupling, a narrow gap in r²SCAN of a compound of Sb, Te, Hg or Tl can be too wide as well as too narrow."]}, "run_times": {"this_property": ["Our DFT code, r²SCAN single point, 2 runs (12 atoms): 5 s (36 k-points) and 16 s (150 k-points) on 4 vCPUs.", "Our DFT code, HSE06 single point with band energies (12 atoms, 80 k-points, bands at 7 k-points): 3.2 min on 16 vCPUs (AMD EPYC).", "Our DFT code, HSE06 single point (12 atoms, 80 k-points): 78 s on 16 vCPUs (AMD EPYC).", "Our DFT code, r²SCAN single point with band energies (12 atoms, 80 k-points, bands at 4 k-points): 11 s on 4 vCPUs (AMD EPYC).", "Our DFT code, r²SCAN DFPT Γ-point phonons, permittivity and Born charges with their ground state (12 atoms, 5×5×5 k-mesh, 175-point k-mesh for the density and further k-points of its own for the field's response): 99 s on 16 vCPUs (AMD EPYC).", "pydefect, finite-size charge corrections, 10 runs: 2 to 3 s each on 4 vCPUs (Intel Xeon), summing to 28 s.", "Its runs, timed or not, include those on the perfect crystal, and any on an element, but not those behind its hull of competing phases."]}}